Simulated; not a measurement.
{"formula": "C8H18N3S3V", "space_group": "P2_1", "property": "relaxed structure and formation energy", "method": {"name": "r²SCAN+rVV10", "program": "dft", "known_error": "On molecular and organic crystals with hydrogen in our tests, none with a Hubbard U, it put 14 formation energies 0.1 eV per atom below their measured enthalpies, and made volumes 5% too small, on average. Its competing phases and elements may have used any of our builds. Put on one zero, their energies agreed within 0.13 meV per atom in nine of ten, but about one magnetic run in fifty ended in another state."}, "notes": ["The hull is built from a list of measured and predicted phases of these elements, in the same method. Most of those were relaxed by a learned potential and then loosely by DFT, which in a few left the potential's cell as it was.", "In our tests the cohesive energies of 22 transition metals missed by 0.4 eV per atom on average, and a compound carries its elements' errors in proportion.", "The formation energy leaves out zero-point energy, which matters with so much hydrogen.", "The cohesive energy is relative to free atoms, and not to free molecules.", "An organic compound can lie far above the hull and still keep, since its bonds change only over high barriers.", "The groups are judged by their atoms' distances, and leave out bonds to metals.", "A label such as N1 counts that element's sites, in the structure's order.", "Our list of phases has no other structure of this formula, so none was compared.", "In a crystal of molecules, the gap in r²SCAN+rVV10 was typically 35 to 45% narrower than by G₀W₀ in our tests."], "values": {"formation_energy_eV_per_atom": -0.174, "energy_above_hull_meV_per_atom": 168, "cohesive_energy_eV_per_atom": 4.18, "band_gap_eV": 2.07, "gap_is_direct": false, "least_direct_gap_eV": 2.09, "density_g_per_cm3": 1.62, "volume_Å3_per_atom": 9.43, "magnetic_order": "none", "covalent_groups_of_non_metals_per_formula_unit": {"C6H12NS3": 1, "C2H6N2": 1}, "dimensions_of_bonding": 0, "is_polar": true, "nearest_neighbours_Å": {"H–C": 1.09, "N–N": 1.31, "N–C": 1.46, "N–V": 1.67, "C–S": 1.82}, "neighbours": {"N1": "3 C at 1.48 Å and 1 V at 2.24 Å", "N2": "1 N at 1.31 Å and 1 V at 1.67 Å (N–N–V 171°)", "N3": "1 N at 1.31 Å and 2 C at 1.46 Å", "H1, H2, H3, H4, H5, H6, H7, H8, H9, H10, H11, H12, H13, H14, H15, H16, H17 and H18": "1 C at 1.09 to 1.10 Å", "V": "2 N at 1.67 and 2.24 Å and 3 S (1 at 2.25 and 2 at 2.27 Å) [VN₂S₃ trigonal bipyramid; 1 more N at 2.97 Å]", "C1, C2 and C5": "2 H at 1.09 to 1.10 Å (107 to 109° apart), 1 N at 1.48 Å and 1 C at 1.51 Å (N–C–C 111 to 112°)", "C3, C4 and C6": "2 H at 1.09 Å (107 to 108° apart), 1 C at 1.51 Å and 1 S at 1.82 to 1.83 Å (C–C–S 110 to 111°)", "C7 and C8": "3 H at 1.09 to 1.10 Å and 1 N at 1.46 Å", "S1, S2 and S3": "1 C at 1.82 to 1.83 Å and 1 V at 2.25 to 2.27 Å (C–S–V 102 to 105°)"}, "lowest_mixture_of_other_formulas": [{"formula": "(NH4)2S", "space_group": "Fm-3m", "share_of_atoms": 0.5, "formation_energy_eV_per_atom": -0.377, "structure_is_from": "OQMD"}, {"formula": "CH4", "space_group": "I-43m", "share_of_atoms": 0.227, "formation_energy_eV_per_atom": -0.258, "structure_is_from": "the Materials Project"}, {"formula": "C", "share_of_atoms": 0.197}, {"formula": "V5S8", "space_group": "C2/m", "share_of_atoms": 0.049, "formation_energy_eV_per_atom": -1.218, "structure_is_from": "the Materials Project"}, {"formula": "V3S4", "space_group": "C2/m", "share_of_atoms": 0.026, "formation_energy_eV_per_atom": -1.323, "structure_is_from": "the Materials Project"}], "energy_above_that_mixture_meV_per_atom": 168}, "structure": {"cell": {"a": 7.282, "b": 11.413, "c": 7.49, "beta": 90.72}, "sites": [["N", "2a", 0.0656, 0, 0.2085], ["N", "2a", 0.277, 0.4874, 0.1967], ["N", "2a", 0.3617, 0.4842, 0.3514], ["H", "2a", -0.0233, 0.7475, 0.7572], ["H", "2a", 0.0974, 0.086, 0.4571], ["H", "2a", 0.0426, 0.2187, 0.6835], ["H", "2a", 0.1198, 0.5225, 0.5832], ["H", "2a", 0.1873, 0.8824, 0.3928], ["H", "2a", 0.1763, 0.8336, 0.1666], ["H", "2a", 0.1386, 0.3398, 0.57], ["H", "2a", 0.159, 0.7318, 0.6088], ["H", "2a", 0.216, 0.1458, 0.1243], ["H", "2a", 0.3454, 0.0429, 0.2522], ["H", "2a", 0.3633, 0.9118, -0.0072], ["H", "2a", 0.4109, 0.0554, 0.9207], ["H", "2a", 0.3777, 0.3022, 0.3476], ["H", "2a", 0.3638, 0.666, 0.359], ["H", "2a", 0.4139, 0.1021, 0.6215], ["H", "2a", 0.4048, 0.8734, 0.6556], ["H", "2a", 0.4649, 0.3703, 0.5458], ["H", "2a", 0.432, 0.5963, 0.5626], ["V", "2a", 0.1394, 0.4931, 0.0167], ["C", "2a", 0.0097, 0.5721, 0.6454], ["C", "2a", 0.101, 0.8789, 0.2712], ["C", "2a", 0.074, 0.3121, 0.6939], ["C", "2a", 0.0839, 0.6873, 0.7142], ["C", "2a", 0.2399, 0.0526, 0.1472], ["C", "2a", 0.3044, 0.9991, 0.9751], ["C", "2a", 0.4566, 0.376, 0.4001], ["C", "2a", 0.4417, 0.5936, 0.417], ["S", "2a", 0.1143, -0.0093, 0.8145], ["S", "2a", 0.2377, 0.3279, 0.8791], ["S", "2a", 0.2419, 0.6648, 0.9027]], "relaxed_in": "r²SCAN+rVV10", "before_relaxation": {"source": "a measured one from the Crystallography Open Database", "space_group": "P2_1", "cell": {"a": 7.494, "b": 11.649, "c": 7.584, "beta": 92.03}, "sites": [["N", "2a", 0.0436, 0, 0.2096], ["N", "2a", 0.2908, 0.5009, 0.195], ["N", "2a", 0.3833, 0.5032, 0.344], ["H", "2a", 0.0007, 0.7352, 0.7407], ["H", "2a", 0.0682, 0.0884, 0.442], ["H", "2a", 0.0676, 0.2384, 0.6895], ["H", "2a", 0.1211, 0.533, 0.5871], ["H", "2a", 0.1417, 0.8886, 0.382], ["H", "2a", 0.1476, 0.846, 0.1862], ["H", "2a", 0.1535, 0.346, 0.6015], ["H", "2a", 0.1617, 0.7231, 0.6148], ["H", "2a", 0.1953, 0.1362, 0.1361], ["H", "2a", 0.3052, 0.0454, 0.2478], ["H", "2a", 0.3146, 0.9214, 0.0083], ["H", "2a", 0.3784, 0.0422, 0.9424], ["H", "2a", 0.3902, 0.3288, 0.3578], ["H", "2a", 0.4057, 0.6695, 0.349], ["H", "2a", 0.4108, 0.1049, 0.6533], ["H", "2a", 0.4188, 0.8835, 0.6463], ["H", "2a", 0.4738, 0.3876, 0.5273], ["H", "2a", 0.4818, 0.609, 0.5203], ["V", "2a", 0.1523, 0.5003, 0.0157], ["C", "2a", 0.0272, 0.5743, 0.645], ["C", "2a", 0.075, 0.8859, 0.2701], ["C", "2a", 0.0962, 0.3189, 0.7065], ["C", "2a", 0.0988, 0.6858, 0.7087], ["C", "2a", 0.2142, 0.0547, 0.1548], ["C", "2a", 0.2773, 0.9999, 0.9856], ["C", "2a", 0.4645, 0.3906, 0.4008], ["C", "2a", 0.472, 0.6046, 0.3939], ["S", "2a", 0.0934, 0.0022, 0.8209], ["S", "2a", 0.2505, 0.334, 0.8961], ["S", "2a", 0.2497, 0.6664, 0.8983]]}}, "measured": ["Measured at 300 K: a = 7.494 Å, b = 11.649 Å, c = 7.584 Å and β = 92.03° (Inorganic Chemistry, 2000; COD 4321221). The relaxed volume is 5.9% smaller. In the measured cell, the relaxed fractional coordinates put every atom but H within 0.30 Å of its measured place, and every H within 0.51 Å. A measured place of H is often rough, above all where it was found with X-rays, which hardly see H and put it too near the atom that it is bonded to."], "notes_on_the_results": {"notes": ["DFT reaches this structure both by itself and after a learned potential has taken the relaxation's first steps. No distortion of lower symmetry was looked for, except any that an order of spins or orbitals brings, so the crystal may be unstable against one.", "Its volume ends 6% smaller than in the measured structure from which it began. The calculation leaves out thermal and zero-point expansion.", "The strongest bonds, judged by their lengths, form separate VC₈N₃H₁₈S₃ groups, and the shortest contact between those is H–H at 2.21 Å. Between atoms other than H it is N–C at 3.33 Å.", "The formation energy is relative to N₂ molecules, H₂ molecules, bcc V, graphite and orthorhombic S₈.", "No moments survive from a start with parallel spins.", "The band gap is indirect, from the zone-boundary point k = (0.5, 0, 0) to Γ. The least direct gap lies at the zone-boundary point k = (0.5, 0, 0). Here k is in the reciprocal axes of the conventional cell."]}, "run_times": {"relaxation_and_ground_state": ["The learned potential PET-OMat, first guess at the structure, which DFT may not use (66 atoms): 47 s on 4 vCPUs (AMD EPYC).", "r²SCAN+rVV10 single point, 2 runs (66 atoms, spin-polarised): 16 s (16 k-points) and 20 s (18 k-points) on 16 vCPUs (AMD EPYC).", "r²SCAN+rVV10 relaxation, 5 runs (66 atoms): from 18 s (12 k-points, 3 steps) to 50 s (72 k-points, 2 steps) on 16 vCPUs, summing to 2.5 min.", "r²SCAN+rVV10 single point with band energies, 2 runs (66 atoms, 18 k-points): 16 s (bands at 28 k-points) and 67 s (bands at 69 k-points) on 16 vCPUs.", "Together these used 74 vCPU-minutes."]}}